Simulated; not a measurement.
{"formula": "TiS2", "space_group": "P6_3mc", "property": "effective masses", "method": {"name": "r²SCAN+rVV10 without spin–orbit coupling or phonons, as the bare bands' conductivity masses, averaged over each edge's carriers at 300 K", "program": "The DFT code and BoltzTraP2 26.3.1"}, "notes": ["A carrier's mass is the harmonic mean over directions.", "The distance to the next band is the least at one k-point, among the states within 0.1 eV of the edge."], "caution": "Some of these results are doubtful; see the notes after them.", "values": {"electron_mass_mₑ": 0.83, "electron_masses_by_direction_mₑ": {"in the ab plane": 0.56, "along c": 17}, "electron_density_of_states_mass_mₑ": 4.6, "effective_density_of_conduction_states_at_300_K_per_cm3": 2.5e+20, "conduction_bottom_at": "M", "distance_to_the_next_conduction_band_eV": 0.0, "hole_mass_mₑ": 0.26, "hole_masses_by_direction_mₑ": {"in the ab plane": 0.17, "along c": 4.5}, "hole_density_of_states_mass_mₑ": 0.75, "effective_density_of_valence_states_at_300_K_per_cm3": 1.6e+19, "valence_top_at": "Γ", "distance_to_the_next_valence_band_eV": 0.0}, "measured": ["Measured on TiS2 (C6, P-3m1): electron mass 1.5 m_e (single crystal, 9e+20 carriers per cm³, 298 K, n-type, Ti-rich).", "Measured on TiS2 (C6 (CdI2 type), P-3m1): electron mass 1.5 m_e (9e+20 carriers per cm³, 298 K, n-type, slightly Ti-rich)."], "structure": {"cell": {"a": 3.411, "c": 11.697}, "sites": [["Ti", "2b", "1/3", "2/3", 0], ["S", "2a", 0, 0, 0.1205], ["S", "2b", "1/3", "2/3", 0.3801]], "relaxed_in": "r²SCAN+rVV10", "starting_structure": "a calculated one from the Open Quantum Materials Database"}, "ground_state": {"method": "r²SCAN+rVV10", "program": "dft", "energy_above_hull_meV_per_atom": 6, "magnetic_order": "none"}, "notes_on_the_results": {"notes": ["Two bands meet at the valence top.", "The gap of these bands, 0.23 eV, is well under HSE06's with spin–orbit coupling, 0.68, so a light band's mass is probably too light.", "The remaining notes are on the crystal's structure and ground state.", "The crystal lies 6 meV per atom above another structure of this formula, one from the Materials Project in space group P-3m1.", "In r²SCAN+rVV10, a gap as narrow as this crystal's is often half the real one, or less."], "on_the_method": {"known_error": "These bands' gap is far from HSE06's, which our tests don't cover, and a light band's mass can then be off by a factor of two or more."}}, "run_times": {"this_property": ["r²SCAN+rVV10 single point with band energies, 3 runs (6 atoms, 243 k-points): from 9 s (bands at 57 k-points) to 14 s (bands at 141 k-points) on 4 vCPUs (AMD EPYC), summing to 35 s.", "r²SCAN+rVV10 single point with band energies, 3 runs (6 atoms, 243 k-points): from 8 s (bands at 247 k-points) to 11 s (bands at 320 k-points) on 16 vCPUs (AMD EPYC), summing to 30 s.", "BoltzTraP2, band interpolation and Boltzmann transport (6 atoms, 9 bands, 486 irreducible k-points): 40 s on 4 vCPUs (AMD EPYC).", "Together these used 13 vCPU-minutes."]}}